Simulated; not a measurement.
{"formula": "Ca3Ti2O7", "space_group": "Cmc2_1", "property": "core-level binding energy in X-ray photoemission", "of": {"line": "O 1s"}, "method": {"name": "HSE06 without the valence electrons' spin–orbit coupling, with a core electron taken out of one atom in a supercell of 96 atoms, and the valence electrons relaxed (ΔSCF)", "program": "dft", "known_error": "In our tests without moments, this calculation in HSE06 missed 25 measured lines of B to Ti by 0.45 eV on average, mostly on the low side."}, "notes": ["The hole leaves the supercell charged. The DFT code adds 0.41 eV for its periodic images, with the electrons' permittivity of 4.8 to 4.9 that it gives in r²SCAN.", "Counted from the valence band's top, an energy tells as much of that top as of the atom's charge, and a spectrum that is counted from the Fermi level would lie higher.", "The sites of O are numbered as the structure lists them, and a value without a site is the mean over its atoms.", "The energies are the calculation's own, with no measured line to set their scale. In the supercell, the DFT code's search for a lower state of the electrons was off. Satellites, vibrations and surfaces are left out.", "The remaining notes are on the crystal's structure and ground state.", "The gap in r²SCAN is typically 20 to 30% too narrow, by our tests."], "structure": {"cell": {"a": 19.387, "b": 5.406, "c": 5.451}, "sites": [["Ca", "4a", 0, 0.2463, 0], ["Ca", "8b", 0.1876, 0.2415, 0.076], ["Ti", "8b", 0.0996, 0.2499, 0.5438], ["O", "4a", 0, 0.3214, 0.5517], ["O", "8b", 0.0843, 0.0388, 0.2446], ["O", "8b", 0.1121, 0.4601, 0.8241], ["O", "8b", 0.1976, 0.1862, 0.5164]], "relaxed_in": "r²SCAN", "starting_structure": "a calculated one from the Materials Project"}, "values": {"binding_energy_from_the_valence_band_top_eV": 526.07, "binding_energy_from_the_valence_band_top_by_site_eV": {"O1": 525.87, "O2": 526.23, "O3": 526.25, "O4": 525.84}, "counted_from": "the valence band's top"}, "ground_state": {"method": "r²SCAN", "program": "dft", "energy_above_hull_meV_per_atom": 11, "magnetic_order": "none"}, "notes_on_the_results": {"notes": ["The same calculation in plain r²SCAN gives a mean of 527.45 eV. Part of that difference is the core's own, and alike in all of the element's crystals."]}, "run_times": {"this_property": ["HSE06 single point (24 atoms, 16 k-points): 57 s on 16 vCPUs (AMD EPYC).", "r²SCAN DFPT permittivity and Born charges with their ground state (24 atoms, 72 k-points): 2.2 min on 16 vCPUs (AMD EPYC).", "pydefect, image-charge correction: 2 s on 4 vCPUs (AMD EPYC).", "HSE06 ΔSCF core-level binding energy from a ground state and a spin-polarised core-hole run, 4 runs (96 atoms, 4 k-points): 40 to 48 min each on 32 vCPUs (AMD EPYC), summing to 2.9 h.", "r²SCAN single point (24 atoms, 16 k-points): 5 s on 4 vCPUs (AMD EPYC).", "r²SCAN ΔSCF core-level binding energy from a ground state and a spin-polarised core-hole run, 4 runs (96 atoms, 4 k-points): 55 s to 4.7 min each on 16 vCPUs, summing to 7.5 min.", "Together these used 96 vCPU-hours."]}}